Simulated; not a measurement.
{"formula": "BP", "space_group": "F-43m", "property": "Seebeck coefficient against doping and temperature", "of": {"carriers": "electrons"}, "method": {"name": "Boltzmann equation at a constant relaxation time, on HSE06's bands with spin–orbit coupling, as our own script fitted them to its levels and r²SCAN's", "program": "The DFT code and BoltzTraP2 26.3.1", "known_error": "In our only tests with gaps over 1 eV in r²SCAN, on three oxides and TiCoSb, whose gaps reach 2.2 eV, it fell short of all 14 measured coefficients, typically by a third."}, "notes": ["BoltzTraP2 interpolated the bands from 272 k-points that symmetry leaves distinct, and misses further points near the edges by about 2 meV.", "Each mass is that of one parabolic band with as many electrons and the same conductivity or Seebeck coefficient.", "While one sign of carrier conducts, the coefficient depends on how the relaxation time changes with energy, and not on its length. The second set of values has scattering in proportion to the density of states, which in doped crystals missed measurements by more, nearly always falling short, and sometimes had the wrong sign.", "The highest power factor is sought among the dopings of 10¹⁷ to 10²¹ per cm³ that give the coefficient the carriers' own sign, and leave the Fermi level within 0.5 eV of the gap.", "Doping only moves the Fermi level in the static crystal's bands, which is crude at 10²¹ per cm³. Phonon drag and polarons are left out, and whether the crystal can be so doped or so heated isn't calculated.", "The remaining notes are on the crystal's structure and ground state.", "The gap in r²SCAN is typically 20 to 30% too narrow, by our tests."], "caution": "Some of these results are doubtful; see the notes after them.", "structure": {"cell": {"a": 4.537}, "sites": [["B", "4a", 0, 0, 0], ["P", "4c", 0.25, 0.25, 0.25]], "relaxed_in": "r²SCAN", "starting_structure": "a measured one from the Crystallography Open Database"}, "values": {"net_doping_per_cm3": [1e+18, 1e+19, 1e+20, 1e+21], "seebeck_coefficient_microvolt_per_K": {"300 K": [-527, -330, -150, -38], "600 K": [-617, -419, -227, -77], "900 K": [-671, -473, -278, -113]}, "seebeck_coefficient_with_scattering_by_density_of_states_microvolt_per_K": {"300 K": [-473, -278, -108, -20], "600 K": [-566, -369, -182, -46], "900 K": [-620, -422, -230, -73]}, "conductivity_over_relaxation_time_1e18_per_ohm_m_s": {"300 K": [0.089, 0.89, 8.7, 71], "600 K": [0.083, 0.83, 8.1, 71], "900 K": [0.078, 0.78, 7.7, 70]}, "undoped_seebeck_coefficient_microvolt_per_K": {"900 K": -69}, "undoped_seebeck_coefficient_with_scattering_by_density_of_states_microvolt_per_K": {"900 K": 72}, "undoped_conductivity_over_relaxation_time_1e18_per_ohm_m_s": {"900 K": 9e-05}, "undoped_carriers_of_each_sign_per_cm3": {"900 K": 620000000000000.0}, "fermi_level_above_the_conduction_band_bottom_eV": {"300 K": [-0.09, -0.03, 0.05, 0.26], "600 K": [-0.24, -0.12, 0.01, 0.25], "900 K": [-0.42, -0.24, -0.05, 0.23]}, "conductivity_mass_in_electron_masses": {"300 K": [0.31, 0.32, 0.33, 0.39], "600 K": [0.34, 0.34, 0.35, 0.4], "900 K": [0.36, 0.36, 0.37, 0.4]}, "seebeck_mass_in_electron_masses": {"300 K": [1.3, 1.3, 1.3, 1.3], "600 K": [1.3, 1.3, 1.3, 1.3], "900 K": [1.3, 1.3, 1.3, 1.4]}, "highest_power_factor_over_relaxation_time_1e10_W_per_m_K2_s": {"300 K": 20, "600 K": 49, "900 K": 89}, "doping_at_that_power_factor_per_cm3": {"300 K": 1e+20, "600 K": 3e+20, "900 K": 8e+20}, "seebeck_coefficient_at_that_power_factor_microvolt_per_K": {"300 K": -134, "600 K": -147, "900 K": -124}, "gap_of_these_bands_eV": 1.95}, "ground_state": {"method": "r²SCAN", "program": "dft", "energy_above_hull_meV_per_atom": 0, "magnetic_order": "none"}, "notes_on_the_results": {"notes": ["The bands are r²SCAN's, corrected by a fit to HSE06's own levels at 68 k-points. Near the edges the fit misses a point that is left out of it by about 2 meV, on average.", "The bands have a gap of 1.95 eV, against a gap of 1.40 eV in r²SCAN with spin–orbit coupling.", "Within 0.3 eV of their bottom, the conduction bands have minima at a point near k = (0.83, 0, 0) (6 valleys). Here k is in the reciprocal axes of the conventional cell. Valleys with a barrier of under 15 meV between them count as one.", "The undoped values hang on the gap, and the coefficient above all on the assumption that electrons and holes have the same relaxation time. At 900 K the two sets disagree even in its sign, so the bands alone don't settle it. At 900 K they hold only for a perfect crystal, since a real one's defects can outnumber so few carriers. At 900 K the coefficient can be tens of μV/K off, since the sums count no state over 18 kT from the Fermi level. At 300 and 600 K the gap is too wide for the sums to give them."]}, "run_times": {"this_property": ["r²SCAN+SOC single point with band energies, 5 runs (2 atoms, 7×7×7 k-mesh): from 2 s (bands at 20 k-points) to 5 s (bands at 112 k-points) on 4 vCPUs, summing to 16 s.", "Gaussian-process model of a hybrid's correction to the bands, 3 runs: 1 to 2 s each on 4 vCPUs (AMD EPYC), summing to 5 s.", "HSE06+SOC single point with band energies, 2 runs (2 atoms, 7×7×7 k-mesh, light settings): 66 s (bands at 20 k-points) and 95 s (bands at 28 k-points) on 16 vCPUs (AMD EPYC).", "BoltzTraP2, band interpolation and Boltzmann transport (2 atoms, 10 bands, 272 irreducible k-points): 56 s on 4 vCPUs (AMD EPYC).", "BoltzTraP2, band interpolation and search for valleys (2 atoms, 10 bands, 272 irreducible k-points): 61 s on 4 vCPUs (AMD EPYC).", "Together these used 52 vCPU-minutes."]}}